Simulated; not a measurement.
{"formula": "BaAuCrTe3", "space_group": "P2_1/m", "property": "effective masses", "method": {"name": "r²SCAN+rVV10 without spin–orbit coupling or phonons, as the bare bands' conductivity masses, averaged over each edge's carriers at 300 K", "program": "The DFT code and BoltzTraP2 26.3.1", "known_error": "Our tests don't cover masses that fail their checks, or that are from a gap under 0.1 eV."}, "notes": ["Carrier masses, by BoltzTraP2 on the DFT code's bands in r²SCAN+rVV10 without spin–orbit coupling, whose gap is 0.08 eV. They are averaged over the carriers in all of a band edge's valleys at 300 K, with one relaxation time. The figures in these notes are only a guide, and aren't given as values.", "The remaining notes are on the crystal's structure and ground state.", "r²SCAN+rVV10 can choose the wrong magnetic order, or give one to a crystal that really has none."], "caution": "Some of these results are doubtful; see the notes after them.", "values": {"electron_mass_mₑ": null, "hole_mass_mₑ": null}, "structure": {"cell": {"a": 8.32, "b": 4.314, "c": 9.937, "beta": 104.52}, "sites": [["Ba", "2e", 0.2059, 0.25, 0.2767], ["Au", "2e", 0.0689, 0.25, 0.5876], ["Cr", "2e", 0.6671, 0.25, 0.147], ["Te", "2e", 0.1197, 0.25, 0.8751], ["Te", "2e", 0.5507, 0.25, 0.8644], ["Te", "2e", 0.7158, 0.25, 0.4375]], "relaxed_in": "r²SCAN+rVV10", "starting_structure": "a calculated one from the Open Quantum Materials Database"}, "ground_state": {"method": "r²SCAN+rVV10", "program": "dft", "energy_above_hull_meV_per_atom": 58, "magnetic_order": "antiferromagnetic", "kind_of_order_is_decided_in_this_method": false}, "notes_on_the_results": {"notes": ["Electrons: 0.36 mₑ along b, 0.65 along c and 32.0 normal to the bc plane, with a harmonic mean of 0.69. Their density-of-states mass, with all bands and valleys, is 0.92 mₑ. At the edge's own wavevector, the next band of its spin lies 0.50 eV higher. Among the states within 0.1 eV of the edge, that vertical distance falls to about 0.23 eV.", "Holes: 0.15 mₑ along b, 0.93 at 4° from the normal to the bc plane and 2.92 at 4° from c, with a harmonic mean of 0.37. Their density-of-states mass, with all bands and valleys, is 0.64 mₑ. At the edge's own wavevector, the next band of its spin lies 0.35 eV lower. Among the states within 0.1 eV of the edge, that vertical distance falls to about 0.14 eV.", "The magnetic cell is twice as large as the crystal's primitive cell. That folds the bands, so the next band can be the same one, brought from another wavevector.", "With a gap under 0.1 eV the masses are unsure, since a slight error in the levels could close it, or change a light mass greatly.", "The remaining notes are on the crystal's structure and ground state.", "The magnetic order is undecided, since the lowest states are too close to rank with confidence.", "Calculated moments can open a gap as narrow as this crystal's in one that is really a metal, as r²SCAN's do in TaSe₂, though a real gap may also be wider."]}, "run_times": {"this_property": ["r²SCAN+rVV10 single point with band energies, 6 runs (24 atoms, 144 k-points, spin-polarised): from 69 s (bands at 30 k-points) to 4.7 min (bands at 320 k-points) on 16 vCPUs (AMD EPYC), summing to 19 min.", "BoltzTraP2, band interpolation and Boltzmann transport (24 atoms, 14 bands, 659 irreducible k-points): 22 s on 4 vCPUs (AMD EPYC).", "Together these used 5.2 vCPU-hours."]}}